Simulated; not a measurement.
{"formula": "InAs", "space_group": "F-43m", "property": "self-trapping of a carrier as a small polaron", "of": {"carrier": "hole"}, "method": {"name": "r²SCAN+rVV10 supercell at one k-point, searched from several distortions in PBEsol, with the carrier's self-interaction avoided by taking its energy from an orbital of the distorted, neutral cell and its forces from a run with a twentieth of it", "program": "VASP 6.6.1, with our DFT code for the permittivities", "known_error": "In 34 cases in oxides and halides, of which only three were free holes, it agreed with measurement on whether a carrier traps itself."}, "notes": ["A starting distortion around a single atom was calculated for As and In."], "caution": "The crystal's structure or ground state is in some doubt; see the notes after the results.", "values": {"trapping_energy_eV": 0.0}, "structure": {"cell": {"a": 6.082}, "sites": [["In", "4a", 0, 0, 0], ["As", "4c", 0.25, 0.25, 0.25]], "relaxed_in": "r²SCAN+rVV10", "starting_structure": "a measured one from the Crystallography Open Database"}, "ground_state": {"method": "r²SCAN+rVV10", "program": "our DFT code", "energy_above_hull_meV_per_atom": 0, "magnetic_order": "none"}, "notes_on_the_results": {"notes": ["The supercell has 54 atoms, and its images lie 12.9 Å apart. In that cell, at one mean-value k-point, away from Γ, VASP relaxed two starting distortions with PBEsol, in which none bound the hole, and then the likeliest of them with r²SCAN+rVV10. In r²SCAN+rVV10, at that k-point, the undistorted cell's highest filled orbital is 76% on As and 24% on In, counting only what lies within spheres about the atoms.", "No self-trapped hole was found. From the likeliest starting structure it spread too far to count as localised in both functionals, even when the forces that it exerts on the atoms were artificially increased. So the trapping energy is given as 0. A large polaron, wider than the cell, isn't ruled out.", "The remaining notes are on the crystal's structure and ground state.", "In r²SCAN+rVV10, a gap as narrow as this crystal's is often half the real one, or less."]}, "run_times": {"this_property": ["Our DFT code, r²SCAN single point, 2 runs (2 atoms): 2 s (6×6×6 k-mesh) and 6 s (9×9×9 k-mesh) on 4 vCPUs (AMD EPYC 9R45).", "Our DFT code, r²SCAN single point with band energies, 3 runs (2 atoms, 7×7×7 k-mesh): from 3 s (bands at 2 k-points) to 4 s (bands at 8 k-points) on 4 vCPUs, summing to 11 s.", "Our DFT code, r²SCAN DFPT permittivity and Born charges with their ground state (2 atoms, 5×5×5 k-mesh): 16 s on 4 vCPUs (Intel Xeon Platinum 8488C).", "Our DFT code, r²SCAN DFPT Γ-point phonons with their ground state (2 atoms, 5×5×5 k-mesh): 31 s on 4 vCPUs (Intel Xeon Platinum 8259CL)."]}}